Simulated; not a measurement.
{"formula": "Ba3Au3Zn8", "space_group": "Immm", "property": "orbital make-up of the electronic states", "method": {"name": "r²SCAN, with Löwdin's projections of the states", "program": "our DFT code", "known_error": "In our tests on 61 crystals, our DFT code and VASP agreed within 0.05 eV on a centre and 1 point on a share nine times in ten, but another choice of orbitals often changes a share by 10 to 60% of itself, and typically moves a centre by 0.1 eV, or by 0.3 for an early metal's d and 0.7 for a metal's p."}, "notes": ["Our DFT code projects the states on free atoms' orbitals, made orthogonal by Löwdin's method, and our own script averages over energy, so counts and shares are approximate.", "A shell's centre is the mean energy of the middle 80% of its filled states, over all its element's atoms, and its marks are the means around their 10% and 90% points. Its count includes its share of the bonds, so a formally empty shell has one too.", "In our tests against measurement (in arXiv:1505.05245 and arXiv:2007.11150), r²SCAN put the d states of Zn and Cd 1.6 to 3.2 eV too high.", "Energies are from the Fermi level, and states are counted down to −12 eV, or −17 for Ba 5p and Zn 3d. A shell may have gaps between its marks, so its centre is a mean and needn't be a level. Weight in a distant band can pull a mark far out, and the centre too.", "Densities of states are of both spins, and are converged to about 5%, except beside narrow peaks and in dips. Those at the Fermi level are averaged over about 0.1 eV, so beside a steep edge they take in its tail.", "The empty d shell of Ba is projected on for the shares, and not for the counts.", "The d shell of Ba is wide enough to take in part of the neighbours' states, so its weight at the Fermi level can be too high.", "These states are calculated without spin–orbit coupling, which would split Au 5d and Ba 5p."], "caution": "Some of these results are doubtful; see the notes after them.", "structure": {"cell": {"a": 4.47, "b": 11.552, "c": 12.749}, "sites": [["Ba", "2a", 0, 0, 0], ["Ba", "4i", 0, 0, 0.3201], ["Au", "2d", 0.5, 0, 0.5], ["Au", "4h", 0, 0.275, 0.5], ["Zn", "8l", 0, 0.2834, 0.102], ["Zn", "8l", 0, 0.2977, 0.2992]], "relaxed_in": "r²SCAN", "starting_structure": "a guess, made by putting other elements into a known structure and scaling its cell"}, "values": {"filled_shells": {"Ba 5p": {"electrons_per_atom": 6.0, "centre_eV": -14.18, "lower_mark_eV": -14.5, "upper_mark_eV": -14.0}, "Au 5d": {"electrons_per_atom": 9.8, "centre_eV": -4.84, "lower_mark_eV": -6.2, "upper_mark_eV": -4.2}, "Zn 3d": {"electrons_per_atom": 10.0, "centre_eV": -7.48, "lower_mark_eV": -8.0, "upper_mark_eV": -7.0}}, "states_at_the_fermi_level_per_eV_per_atom": 0.44, "mean_states_per_eV_per_atom_in_ranges_from_the_fermi_level": {"−1.5 to 0 eV": 0.37, "−0.3 to 0 eV": 0.44, "0 to 0.3 eV": 0.48, "0 to 1.5 eV": 0.48}, "shares_at_the_fermi_level_percent": {"Ba 5d": 39, "Au 5d": 3, "Zn 3d": 1, "the rest": 57}, "states_at_the_fermi_level_per_eV_per_atom_of_its_element": {"Ba 5d": 0.8, "Au 5d": 0.057, "Zn 3d": 0.007}}, "ground_state": {"method": "r²SCAN", "program": "our DFT code", "energy_above_hull_meV_per_atom": 77, "magnetic_order": "none"}, "notes_on_the_results": {"notes": ["Within 1.5 eV of the Fermi level the density of states, per eV and atom and averaged over about 0.1 eV, is highest (0.52) at +1.10 eV. Within 1.5 eV of the Fermi level it is lowest (0.24) at the lower end of that range.", "The rest of the states lies in shells that aren't named, such as most elements' outer s, or in no orbital, as between the atoms. At the Fermi level it is so large that the named shells are a poor description. Most metals' empty p shells aren't projected on, so their neighbours' counts and shares take in part of that weight.", "The remaining notes are on the crystal's structure and ground state.", "The crystal's relaxation moved far from the starting structure."]}, "run_times": {"this_property": ["Our DFT code, r²SCAN single point with density of states, 2 runs (14 atoms, 9×9×9 k-mesh, 16×16×16 k-mesh for the density of states): 2.4 to 3.2 min each on 16 vCPUs.", "Of these, the runs added for the analysis of the shells (methods run: r²SCAN) used 51 vCPU-minutes.", "Of these, the runs added for the analysis of the Fermi level (methods run: r²SCAN) used 39 vCPU-minutes.", "A calculation may also rest on runs that weren't added for it."]}}